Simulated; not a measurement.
{"formula": "Sn2MoF8", "space_group": "P-1", "property": "effective masses", "method": {"name": "r²SCAN+U+rVV10 without spin–orbit coupling or phonons, as the bare bands' conductivity masses, averaged over each edge's carriers at 300 K", "program": "The DFT code and BoltzTraP2 26.3.1"}, "notes": ["A carrier's mass is the harmonic mean over directions.", "The distance to the next band is the least at one k-point, among the states within 0.1 eV of the edge.", "A density-of-states mass is that of one band with both spins which would hold as many carriers.", "Spin–orbit coupling on its heavy atoms can change the masses markedly.", "The moments are held in their order, which a real crystal may have lost at 300 K. Another order, even of nearly the same energy, can halve or double a heavy mass.", "These masses can depend strongly on the U, and with the same U two codes differed by a quarter in one of our tests. Real carriers in such a crystal may hop as small polarons, which are left out.", "Coordinates of k are in the reciprocal axes of the conventional cell.", "The remaining notes are on the crystal's structure and ground state.", "r²SCAN+U+rVV10 can choose the wrong magnetic order, or give one to a crystal that really has none.", "With a U, an order of the d orbitals can distort a crystal far more than it really does."], "caution": "Some of these results are doubtful; see the notes after them.", "structure": {"cell": {"a": 5.09, "b": 5.304, "c": 6.807, "alpha": 74.56, "beta": 70.3, "gamma": 87.02}, "sites": [["Sn", "2i", 0.3154, 0.3974, 0.3339], ["Mo", "1a", 0, 0, 0], ["F", "2i", 0.1085, 0.7044, 0.5095], ["F", "2i", 0.1707, 0.6501, 0.0801], ["F", "2i", 0.2403, 0.1407, 0.1182], ["F", "2i", 0.2859, 0.0992, 0.7183]], "relaxed_in": "r²SCAN+U+rVV10 (U = 2.7 eV on Mo)", "starting_structure": "a calculated one from the Alexandria database"}, "values": {"electron_mass_mₑ": 7.6, "electron_masses_by_direction_mₑ": {"at 12° from [110]": 4.1, "at 12° from the normal to the ab plane": 8.1, "along [1−10]": 35}, "electron_mass_within_layers_mₑ": 7.9, "electron_density_of_states_mass_mₑ": 4.2, "effective_density_of_conduction_states_at_300_K_per_cm3": 2.2e+20, "conduction_bottom_at": "zone-boundary point k = (0.5, −0.5, 0)", "distance_to_the_next_conduction_band_of_its_spin_eV": 1.92, "distance_to_the_conduction_bottom_of_the_other_spin_eV": 1.05, "hole_mass_mₑ": 3.9, "hole_masses_by_direction_mₑ": {"at 14° from [10−1]": 2.2, "at 21° from [01−1]": 4.3, "at 14° from [111]": 15}, "hole_mass_within_layers_mₑ": 4.5, "hole_density_of_states_mass_mₑ": 4.4, "effective_density_of_valence_states_at_300_K_per_cm3": 2.3e+20, "valence_top_at": "zone-boundary point k = (0.5, −0.5, 0)", "distance_to_the_next_valence_band_of_its_spin_eV": 0.09, "distance_to_the_valence_top_of_the_other_spin_eV": 0.26}, "ground_state": {"method": "r²SCAN+U+rVV10", "program": "dft", "energy_above_hull_meV_per_atom": 75, "magnetic_order": "ferromagnetic", "kind_of_order_is_decided_in_this_method": false}, "notes_on_the_results": {"notes": ["The remaining notes are on the crystal's structure and ground state.", "The crystal's relaxation began in space group C2/m with 11 atoms in the primitive cell, and didn't keep that symmetry.", "Started from a learned potential's guess instead, DFT relaxes the crystal into another form, with space group P-1 and 14.43 Å³ per atom, which is 14 meV per atom lower, and which the energy above the hull doesn't count.", "The magnetic order is undecided, since the lowest states are too close to rank with confidence.", "The gap depends on the order: in r²SCAN+U+rVV10 and on the same k-points, another state, with opposed spins and no net moment, has a gap that is 0.16 eV wider.", "The gap in r²SCAN+U+rVV10 may be too narrow, but a U on Mo or W can also open a gap in a crystal that is really a metal."], "on_the_method": {"known_error": "We have no test on magnets or on bands as narrow as its electrons' and holes', whose masses depend strongly on the functional and the U, and whose real carriers often hop as small polarons."}}, "run_times": {"this_property": ["r²SCAN+U+rVV10 single point with band energies, 5 runs (11 atoms, 240 k-points, spin-polarised): from 20 s (bands at 76 k-points) to 29 s (bands at 320 k-points) on 16 vCPUs (AMD EPYC), summing to 2.1 min.", "BoltzTraP2, band interpolation and Boltzmann transport (11 atoms, 5 bands, 504 irreducible k-points): 10 s on 4 vCPUs (Intel Xeon).", "Together these used 34 vCPU-minutes."]}}